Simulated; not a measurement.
{"formula": "CuCoS2", "space_group": "R-3m", "property": "band gap under pressure", "method": {"name": "r²SCAN, from cells of slightly less and more volume with the shape and atoms relaxed, at 0 K", "program": "dft", "known_error": "In our tests of r²SCAN on nine mostly stiff crystals without moments, the gap's dE/d ln V was on average 1.0 eV from the measured one and its dE/dP 7 meV per GPa, though a soft crystal's error per GPa can be many times that."}, "notes": ["The remaining notes are on the crystal's structure and ground state.", "r²SCAN puts Cu's and Ag's filled d levels too high, so such a compound's gap is typically 0.6 to 1.1 eV too narrow, and can close."], "caution": "Some of these results are doubtful; see the notes after them.", "values": {"gap_slope_with_pressure_meV_per_GPa": -13.3, "gap_slope_with_log_volume_eV": 1.37, "least_direct_gap_slope_with_log_volume_eV": 0.0, "hydrostatic_bulk_modulus_GPa": 103}, "structure": {"cell": {"a": 3.357, "c": 19.747}, "sites": [["Cu", "3a", 0, 0, 0], ["Co", "3b", 0, 0, 0.5], ["S", "6c", 0, 0, 0.1083]], "relaxed_in": "r²SCAN", "starting_structure": "a calculated one from the Alexandria database"}, "ground_state": {"method": "r²SCAN", "program": "dft", "energy_above_hull_meV_per_atom": 60, "band_gap_eV": 0.56, "magnetic_order": "none"}, "notes_on_the_results": {"notes": ["With 2% less and more volume (steps of 0.02 in ln V), and the shape and atoms relaxed, the pressure changes by +2.14 and −1.97 GPa, which is a bulk modulus of 103 GPa. Each 1% of volume changes a by 0.43% and c by 0.14%.", "The r²SCAN gap changes by −29 meV when squeezed and by +25 meV when stretched, so dE/d ln V is 1.37 eV and dE/dP is −13.3 meV per GPa.", "The least direct gap changes by −1 meV when squeezed and by −1 meV when stretched, so its dE/d ln V is 0.00 eV and its dE/dP is 0.0 meV per GPa. The two sides differ, so that slope is rough.", "A slope of under 1 eV in the volume is within the method's error, so even its sign is unsure."]}, "run_times": {"this_property": ["r²SCAN relaxation in a fixed cell, 5 runs (4 atoms, 722 k-points): from 9 s (1 step) to 12 s (3 steps) on 4 vCPUs (AMD EPYC), summing to 53 s.", "r²SCAN single point with band energies, 3 runs (4 atoms, 432 k-points, bands at 59 k-points): 5 s each on 4 vCPUs (AMD EPYC), summing to 15 s.", "Together these used 4.5 vCPU-minutes."]}}